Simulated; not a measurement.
{"formula": "Sr2Au5Sn2", "space_group": "C2/m", "property": "Bader charges", "method": {"name": "r²SCAN, with Bader's analysis of the density", "program": "our DFT code", "known_error": "In our tests on over 100 crystals, our DFT code's and VASP's mean charges of an element differed by 0.01 e in the median, and by about 0.3 e at most, in perchlorates, where our DFT code's match a calculation with all the electrons."}, "notes": ["Sites are numbered by element in the order of the structure's list, and are given only where an element's atoms differ by 0.05 e or more.", "A Bader charge is not an oxidation state: in a salt it's usually smaller, and in an alloy it also counts how the atoms share the space.", "Our own script averages the atoms' charges, and gives any maximum of the density on a bond between two like atoms of a non-metal or metalloid to those atoms.", "Electrons between the atoms, as in an electride, count as an atom's unless the density has a maximum there.", "The values leave out spin–orbit coupling."], "values": {"mean_charges_e": {"Sr": 1.44, "Au": -0.78, "Sn": 0.51}, "charges_of_unlike_sites_e": {"Au1": -0.89, "Au2": -0.7, "Au3": -0.8}, "mean_basin_volumes_Å3": {"Sr": 19.5, "Au": 28.9, "Sn": 22.6}}, "structure": {"cell": {"a": 14.653, "b": 4.816, "c": 7.257, "beta": 116.78}, "sites": [["Sr", "4i", 0.3382, 0, 0.9272], ["Au", "2a", 0, 0, 0], ["Au", "4i", 0.091, 0, 0.7426], ["Au", "4i", 0.3332, 0, 0.3872], ["Sn", "4i", 0.1353, 0, 0.4089]], "relaxed_in": "r²SCAN", "starting_structure": "a calculated one from the Alexandria database"}, "ground_state": {"method": "r²SCAN", "program": "our DFT code", "energy_above_hull_meV_per_atom": 111, "magnetic_order": "none"}, "run_times": {"this_property": ["Our DFT code, r²SCAN single point with Bader charges (9 atoms, 420 k-points): 15 s on 16 vCPUs (Intel Xeon)."]}}